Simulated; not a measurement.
{"formula": "KCN", "space_group": "R3m", "property": "band gap", "method": {"name": "HSE06, without phonons or spin–orbit coupling, but for the values that name the coupling", "program": "dft"}, "notes": ["Coordinates of k are in the reciprocal axes of the conventional cell."], "values": {"band_gap_eV": 6.71, "gap_type": "indirect", "valence_top_at": "zone-boundary point k = (0, 0, 1.5)", "conduction_bottom_at": "Γ", "least_direct_gap_eV": 7.25, "least_direct_gap_at": "zone-boundary point k = (0, 0.5, 1)", "band_gap_with_spin_orbit_eV": 6.71}, "structure": {"cell": {"a": 5.321, "c": 7.08}, "sites": [["K", "3a", 0, 0, 0], ["C", "3a", 0, 0, 0.4315], ["N", "3a", 0, 0, 0.5967]], "relaxed_in": "r²SCAN", "starting_structure": "a calculated one from the Materials Project"}, "ground_state": {"method": "r²SCAN", "program": "dft", "energy_above_hull_meV_per_atom": 150, "band_gap_eV": 5.5, "magnetic_order": "none"}, "notes_on_the_results": {"notes": ["Spin–orbit coupling doesn't change the gap in r²SCAN on this structure, and so is taken not to change HSE06's.", "The remaining notes are on the crystal's structure and ground state.", "The crystal's relaxation began in space group Cm with 3 atoms in the primitive cell, and ended within 0.03 Å of the higher symmetry of space group R3m.", "Another structure of this formula, one from the Materials Project in space group Cc, lies 27 meV per atom below the crystal."], "on_the_method": {"known_error": "In our tests on 19 crystals other than halides to which it gave over 6 eV, HSE06 missed the measured gap, mostly an edge of absorption, by 0.65 eV on average, and was usually too narrow."}}, "run_times": {"this_property": ["HSE06 single point with band energies (3 atoms, 108 k-points, bands at 1 k-point): 5 s on 16 vCPUs (AMD EPYC).", "r²SCAN+SOC single point with band energies (3 atoms, 144 k-points, with a search for the band edges over many further k-points): 16 s on 4 vCPUs (AMD EPYC).", "Together these used 2.4 vCPU-minutes.", "Of these, the runs added for a study of the band edges with spin–orbit coupling (methods run: r²SCAN+SOC) used 64 vCPU-seconds.", "A calculation may also rest on runs that weren't added for it."]}}